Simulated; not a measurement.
{"formula": "Y6C2I7", "space_group": "C2/m", "property": "electric field gradients and quadrupole couplings", "method": {"name": "r²SCAN+rVV10", "program": "dft", "known_error": "In our tests on 74 crystals, none a known magnet or with a U, 83 quadrupole couplings lay typically 10% from the measured ones, but small ones can be far off, and in four salts with nearly degenerate d orbitals Fe's Mössbauer splittings were mostly 1.6 to 3 times too large."}, "notes": ["The gradients are for atoms at rest. Vzz is the tensor's principal value of largest size. A coupling is the size of eQVzz/h, for the isotope's tabulated quadrupole moment Q (Stone, IAEA, INDC(NDS)-0833, 2021). A site's number counts its element's sites in the structure's order.", "Spin–orbit coupling is left out, which can move the gradients at and beside I. In our tests it moved some heavy elements' by next to nothing, and Bi's in Bi₂Se₃ by over half.", "The gradients are those of the magnetic state, whose order, uneven filling of the orbitals or slight distortion can give a site a gradient or an asymmetry that the structure's symmetry forbids. Where it makes a site's atoms differ, the largest is given. An NQR line leaves out the hyperfine field of that order, which would split it.", "The remaining notes are on the crystal's structure and ground state.", "Without a U, r²SCAN+rVV10 can turn an insulating oxide or halide with moments into a metal.", "r²SCAN+rVV10 can give a metal moments that are too large, or that the real one lacks, and can choose the wrong order."], "caution": "Some of these results are doubtful; see the notes after them.", "values": {"sites": {"Y1": {"Vzz_1e21_V_per_m2": 2.6, "asymmetry": 0.74}, "Y2": {"Vzz_1e21_V_per_m2": -2.52, "asymmetry": 0.98}, "Y3": {"Vzz_1e21_V_per_m2": 4.65, "asymmetry": 0.64}, "C": {"Vzz_1e21_V_per_m2": -0.57, "asymmetry": 0.48}, "I1": {"Vzz_1e21_V_per_m2": -25.4, "asymmetry": 0.9, "Vzz_axis": "at 88° to its shortest bond (to Y)", "isotope": "127I", "quadrupole_coupling_size_MHz": 423, "highest_NQR_line_MHz": 114}, "I2": {"Vzz_1e21_V_per_m2": 10.3, "asymmetry": 0.03, "Vzz_axis": "at 48° to its shortest bond (to Y)", "isotope": "127I", "quadrupole_coupling_size_MHz": 171, "highest_NQR_line_MHz": 51.2}, "I3": {"Vzz_1e21_V_per_m2": 13.2, "asymmetry": 0.3, "Vzz_axis": "at 58° to its shortest bond (to Y)", "isotope": "127I", "quadrupole_coupling_size_MHz": 220, "highest_NQR_line_MHz": 64.9}, "I4": {"Vzz_1e21_V_per_m2": 9.62, "asymmetry": 0.12, "Vzz_axis": "at 44° to its shortest bond (to Y)", "isotope": "127I", "quadrupole_coupling_size_MHz": 160, "highest_NQR_line_MHz": 47.9}}}, "structure": {"cell": {"a": 21.613, "b": 3.918, "c": 12.439, "beta": 123.46}, "sites": [["Y", "4i", 0.1899, 0, 0.8698], ["Y", "4i", 0.2669, 0, 0.3231], ["Y", "4i", 0.3629, 0, 0.9423], ["C", "4i", 0.2203, 0, 0.1001], ["I", "2a", 0, 0, 0], ["I", "4i", 0.1063, 0, 0.5587], ["I", "4i", 0.3396, 0, 0.667], ["I", "4i", 0.4454, 0, 0.2289]], "relaxed_in": "r²SCAN+rVV10", "starting_structure": "a calculated one from the Materials Project"}, "ground_state": {"method": "r²SCAN+rVV10", "program": "dft", "energy_above_hull_meV_per_atom": 0, "magnetic_order": "ferromagnetic", "kind_of_order_is_decided_in_this_method": false}, "notes_on_the_results": {"notes": ["By Löwdin's projections, I1's p orbital along the axis of Vzz holds 1.91 electrons, and the two across it 1.74 each on average; I2's p orbital along the axis of Vzz holds 1.72 electrons, and the two across it 1.77 each on average; I3's p orbital along the axis of Vzz holds 1.70 electrons, and the two across it 1.78 each on average. These counts move charge from anions to cations, so they compare only between sites with like neighbours, and to about 0.03 electron. In our tests an imbalance of under 0.2 electron followed the gradient poorly.", "At Y1, Y2, Y3 and C, a coarser mesh of k-points may change the gradient by up to a quarter, or by 0.04 × 10²¹ V/m² where it is small.", "Where the asymmetry is near 1, Vzz's sign and axis say little.", "The remaining notes are on the crystal's structure and ground state.", "The magnetic order is undecided, since the lowest states are too close to rank with confidence."]}, "run_times": {"this_property": ["r²SCAN+rVV10 single point with electric field gradients, 2 runs (15 atoms, spin-polarised): 94 s (216 k-points) and 3.7 min (432 k-points) on 16 vCPUs (AMD EPYC).", "r²SCAN+rVV10 single point (15 atoms, 216 k-points, spin-polarised): 2.4 min on 16 vCPUs (AMD EPYC).", "Together these used 2.0 vCPU-hours."]}}